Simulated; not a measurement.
{"step": "BHCl* → BH* + Cl*", "face": "Co(0001)", "about": "Part of a network of reactions for the thermal atomic layer deposition of Co on itself. The slab was cut from the crystal at rev-vdW-DF2's lattice (a = 2.478, c = 4.003 Å), and is 6.0 Å thick, with its lowest 50% of atoms held. It's a magnet in rev-vdW-DF2, with up to 1.7 μB on an atom, and the learned potentials that proposed its structures take no spin. In rev-vdW-DF2's tests of this slab with Cl, CO and an adatom, a finer k-mesh than the energies' moved an energy of adsorption by up to 0.02 eV (1.2%), a wider cell (where the site was the same) by 0.01 eV (0.7%), and more held layers by 0.02 eV (0.9%), where the percentages are of those energies' mean size. r²SCAN+rVV10 makes the clean slab a stronger magnet than rev-vdW-DF2 does (1.80 μB an atom against 1.67), and can stand apart on it: counted from CH₄ and H₂, it puts a C atom 0.67 eV higher, against at most 0.13 on the pure metals without spin.", "method": "Plane-wave PAW DFT in our DFT code. rev-vdW-DF2 made the structures and vibrations, from starts that learned potentials proposed, and r²SCAN+rVV10, optB88-vdW and RPBE are single points on those structures. optB88-vdW is close kin to rev-vdW-DF2, so their agreement shows little, and RPBE has no dispersion, so it binds large fragments too weakly. A star marks what is adsorbed. Each fragment is alone in its cell on a clean face, where a film that grows is crowded and rough. Energies are electronic, with no zero-point energy unless they say so. The slab is Co64, with its lowest 32 atoms held, in a cell of 0.85 nm² by 22.5 Å, with a dipole correction. Its k-mesh is 2×2 shifted for structures and 3×3 shifted for energies, which are extrapolated from a Gaussian smearing of 0.2 eV. Each energy had a search for lower electronic states. rev-vdW-DF2's also tested for a magnet, and the other methods have spin only where it found one. Wavenumbers are with the slab held still, so by the reduced mass the stretch of a bond to one of its atoms is too low, by up to about half where that atom is much the lighter. Reactants and products are each at their lowest found, and apart, from runs that aren't among those timed here. Atoms count as bonded within 1.22 times the sum of their covalent radii plus 0.1 Å, and hollows of different stacking aren't told apart.", "search": "The learned potential PET-MAD began 18 scans and 40 guesses with the bonds half made, and refined the lowest, which it also tried at 24 other places. Another learned potential climbed from 32 copies of the lowest tops. DFT tried 4 of the lowest paths, and a lower one may exist. Moves between sites and conformers are taken to be faster than the step. One calculator jumped between all these structures, which is the likely cause of any warning on its trajectory's energy.", "known_errors": ["Against 15 barriers of small molecules on Ru, Rh, Ir and NiAl, derived from measurements (three are those of functionals that match molecular beams, one of them RPBE), the mean absolute error was 0.41 eV (46% of the mean size) in rev-vdW-DF2, 0.50 (55%) in r²SCAN+rVV10, 0.35 (39%) in optB88-vdW and 0.16 (18%) in RPBE. On average rev-vdW-DF2 put the 7 from the gas 0.56 eV (77%) too low, the 5 splittings on the surface 0.29 eV (31%) too low and the 3 recombinations 0.28 eV (22%) too high. In rev-vdW-DF2, 29 differences between them of over 0.2 eV (0.87 on average) were 58% off, and 86% had the right sign. So rev-vdW-DF2 missed our pass mark (0.2 eV and 25%, with differences under 50% off and 85% right in sign). RPBE met it. Trends between faces are barely tested. No measured case had a halogen, a precursor or a large ligand, or was on Mo or a silicide.", "A random 162 steps were searched again on PET-MAD alone, about three times as hard and from another seed. In rev-vdW-DF2 its top was over 0.1 eV lower (about 14% of a typical barrier) in 24, and that much higher in 11. Only 10 of the lower ones were converged saddles that lead to the products, and those were at most 0.5 eV lower.", "As a test of the program alone, VASP made r²SCAN+rVV10 single points on the same structures for 1099 steps of smaller fragments without spin. Its barriers differed from our DFT code's by a mean 0.004 eV (0.6% of their mean size), and by at most 0.03."], "outcome": "The top is a saddle that was converged on DFT's forces, with a negative curvature along its mode. DFT relaxations from its two sides gave the structures before and after it. Those could stop at 0.05 eV/Å, so either may be a shelf and no true minimum.", "top_above_the_reactants_eV": {"rev-vdW-DF2": 0.45, "r²SCAN+rVV10": 0.35, "optB88-vdW": 0.43, "RPBE": 0.64, "range": "0.29 eV, 62% of their mean size (0.10 eV without RPBE)"}, "reaction_energy_eV": {"rev-vdW-DF2": -0.28, "r²SCAN+rVV10": -0.37, "optB88-vdW": -0.32, "RPBE": -0.07, "range": "0.30 eV, 115% of their mean size (0.09 eV without RPBE)", "signs": "agree"}, "rates": {"about": "By transition-state theory, at kT/h over the highest in free energy of the top and the two sides, with no tunnelling, diffusion or count of equivalent paths. Where two fragments meet, a constant is per site, and is to be multiplied by both coverages. The adsorbate's atoms vibrate harmonically on a rigid slab, with imaginary modes and those under 50 cm⁻¹ raised to that, which understates the entropy of what is loosely bound.", "°C": [200, 300, 400], "forward": {"rev-vdW-DF2_zero_point_change_to_the_top_eV": -0.01, "rev-vdW-DF2_prefactor_over_the_top_at_300_°C_per_s": "2.2e+12", "log10_rate_constant_per_s": {"rev-vdW-DF2": [7.6, 8.4, 9.0], "r²SCAN+rVV10": [8.6, 9.3, 9.8], "optB88-vdW": [7.8, 8.6, 9.2], "RPBE": [5.6, 6.8, 7.6], "range": [3.0, 2.5, 2.2], "range_without_RPBE": [1.0, 0.9, 0.8]}}, "backward": {"rev-vdW-DF2_zero_point_change_to_the_top_eV": 0.0, "rev-vdW-DF2_prefactor_over_the_top_at_300_°C_per_s": "5.7e+12", "log10_rate_constant_per_s": {"rev-vdW-DF2": [5.0, 6.4, 7.3], "r²SCAN+rVV10": [5.1, 6.5, 7.4], "optB88-vdW": [4.8, 6.2, 7.2], "RPBE": [5.3, 6.6, 7.5], "range": [0.5, 0.4, 0.3], "range_without_RPBE": [0.3, 0.3, 0.2]}}}, "in_rev-vdW-DF2": {"apart": {"BHCl*": "B to 3 Co; H to 1 Co", "BH*": "B to 3 Co", "Cl*": "Cl to 3 Co"}, "along_the_path": {"before": {"eV_against_the_top_on_the_structures_mesh": -0.44, "parting_B1–Cl3_Å": 1.76, "bonded": "B to 3 Co; H to 1 Co"}, "top": {"eV_against_the_top_on_the_structures_mesh": 0.0, "parting_B1–Cl3_Å": 2.01, "bonded": "B to 3 Co; Cl to 2 Co"}, "after": {"eV_against_the_top_on_the_structures_mesh": -0.67, "parting_B1–Cl3_Å": 3.88, "bonded": "B to 3 Co; Cl to 3 Co"}}, "at_the_top": {"bonds_to_the_slab_Å": {"B1–Co(s)": [1.98, 2.09, 2.1], "Cl3–Co(s)": [2.38, 2.48]}, "own_bonds_Å": {"B1–H2": 1.21, "B1–Cl3": 2.01}, "bader_charge_e": -0.37, "bader_charges_e": {"B1": 0.69, "H2": -0.54, "Cl3": -0.52}, "work_function_eV": {"clean": 5.21, "with_it": 5.06}, "d_band_centre_of_the_bonded_atoms_when_clean_eV": -1.39, "moment_of_the_cell_μB": {"clean": 106.89, "with_it": 105.74}, "largest_move_of_a_slab_atom_Å": 0.06, "wavenumbers_cm-1": "85i 73 161 242 305 408 502 781 2486", "structure_Å": "B1 0.00 0.00 1.47; H2 -0.12 0.72 2.43; Cl3 0.92 -1.66 2.13; Co(s) -1.17 -0.63 0.00; Co(s) 1.40 -0.62 0.05; Co(s) 0.14 1.53 0.03; Co(s) 0.12 -2.78 0.06"}}, "run_times": ["a search for a fragment's poses with the learned potential PET-MAD (67 atoms): 159 s on 16 vCPUs (AMD EPYC).", "a search for a step's saddles with the learned potential PET-MAD (67 atoms): 479 s on 16 vCPUs (AMD EPYC).", "rev-vdW-DF2 search for a saddle and its ends in our DFT code, with the learned potential PET-MAD choosing the steps, 2 runs (67 atoms): 806 to 1,537 s each on 16 vCPUs (AMD EPYC).", "rev-vdW-DF2 relaxation of a slab in our DFT code (64 atoms): 82 s on 16 vCPUs (Intel Xeon).", "rev-vdW-DF2 single point on a slab in our DFT code, with a search for lower electronic states, 3 runs (64 to 67 atoms): 138 to 294 s each on 16 vCPUs (AMD EPYC, Intel Xeon).", "r²SCAN+rVV10 single point on a slab in our DFT code, with a search for lower electronic states, 2 runs (64 to 67 atoms): 241 to 600 s each on 16 vCPUs (AMD EPYC, Intel Xeon).", "optB88-vdW single point on a slab in our DFT code, with a search for lower electronic states, 2 runs (64 to 67 atoms): 277 to 381 s each on 16 vCPUs (Intel Xeon).", "RPBE single point on a slab in our DFT code, with a search for lower electronic states, 2 runs (64 to 67 atoms): 124 to 242 s each on 16 vCPUs (AMD EPYC, Intel Xeon).", "searches for saddles and their ends with a learned potential, and not DFT (67 atoms): 16 s on one shared H100.", "rev-vdW-DF2 force constants of an adsorbate by finite differences in our DFT code (67 atoms): 1,009 s on 16 vCPUs (Intel Xeon)."]}